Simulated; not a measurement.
{"formula": "BaFePoO6", "space_group": "C2", "property": "effective masses", "method": {"name": "r²SCAN+U without spin–orbit coupling or phonons, as the bare bands' conductivity masses, averaged over each edge's carriers at 300 K", "program": "The DFT code and BoltzTraP2 26.3.1"}, "notes": ["A carrier's mass is the harmonic mean over directions.", "The distance to the next band is the least at one k-point, among the states within 0.1 eV of the edge.", "A density-of-states mass is that of one band with both spins which would hold as many carriers.", "The moments are held in their order, which a real crystal may have lost at 300 K. Another order, even of nearly the same energy, can halve or double a heavy mass.", "These masses can depend strongly on the U, and with the same U two codes differed by a quarter in one of our tests. Real carriers in such a crystal may hop as small polarons, which are left out.", "Coordinates of k are in the reciprocal axes of the conventional cell.", "The remaining notes are on the crystal's structure and ground state.", "Nearly all the compounds of Po from which the hull is built are copies of like elements' compounds, so a missing competing phase is likelier than usual.", "In our tests on oxides, the gap in r²SCAN with a U missed measured ones by 0.5 eV on average, and was about as often too wide as too narrow.", "r²SCAN+U can choose the wrong magnetic order, or give one to a crystal that really has none."], "caution": "Some of these results are doubtful; see the notes after them.", "structure": {"cell": {"a": 5.447, "b": 8.987, "c": 5.795, "beta": 92.07}, "sites": [["Ba", "2a", 0, 0, 0], ["Fe", "2b", 0, 0.6759, 0.5], ["Po", "2b", 0, 0.3359, 0.5], ["O", "4c", 0.1133, 0.5205, 0.6909], ["O", "4c", 0.1832, 0.8135, 0.6839], ["O", "4c", 0.1971, 0.2026, 0.7128]], "relaxed_in": "r²SCAN+U (U = 2.5 eV on Fe)", "starting_structure": "a guess, made by putting other elements into another crystal's structure, with its cell estimated from like compounds, by learned potentials and a fit to DFT's volumes"}, "values": {"electron_mass_mₑ": 2.3, "electron_masses_by_direction_mₑ": {"at 17° from the normal to the bc plane": 1.3, "along b": 3.0, "at 17° from c": 5.3}, "electron_density_of_states_mass_mₑ": 1.7, "effective_density_of_conduction_states_at_300_K_per_cm3": 5.6e+19, "conduction_bottom_at": "zone-boundary point k = (0, 1, 0.5)", "distance_to_the_next_conduction_band_of_its_spin_eV": 1.39, "distance_to_the_conduction_bottom_of_the_other_spin_eV": 0.21, "hole_mass_mₑ": 5.2, "hole_masses_by_direction_mₑ": {"at 10° from [10−1]": 3.3, "at 7° from [101]": 6.3, "along b": 8.4}, "hole_density_of_states_mass_mₑ": 4.1, "effective_density_of_valence_states_at_300_K_per_cm3": 2.1e+20, "valence_top_at": "Γ", "distance_to_the_next_valence_band_of_its_spin_eV": 0.83, "distance_to_the_valence_top_of_the_other_spin_eV": 0.79}, "ground_state": {"method": "r²SCAN+U", "program": "dft", "energy_above_hull_meV_per_atom": 58, "magnetic_order": "ferromagnetic", "kind_of_order_is_decided_in_this_method": false}, "notes_on_the_results": {"notes": ["HSE06 puts the conduction bottom at Γ, so the electrons' masses may differ from these.", "The gap of these bands, 0.67 eV, is well under HSE06's, 1.78, but HSE06 can overstate the gaps of such compounds, so either may be the nearer.", "The remaining notes are on the crystal's structure and ground state.", "The crystal's relaxation began in space group P312 with 9 atoms in the primitive cell, and didn't keep that symmetry.", "The magnetic order is undecided, since the lowest states are too close to rank with confidence."], "on_the_method": {"known_error": "We have no test on magnets or on bands as narrow as its holes', whose masses depend strongly on the functional and the U, and whose real carriers often hop as small polarons."}}, "run_times": {"this_property": ["r²SCAN+U single point with band energies, 6 runs (9 atoms, 288 k-points, spin-polarised): from 15 s (bands at 1 k-point) to 66 s (bands at 293 k-points) on 16 vCPUs, summing to 3.3 min.", "BoltzTraP2, band interpolation and Boltzmann transport (9 atoms, 3 bands, 518 irreducible k-points): 6 s on 4 vCPUs (AMD EPYC).", "Together these used 53 vCPU-minutes."]}}